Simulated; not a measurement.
{"formula": "Ir3Si7", "space_group": "Im-3m", "property": "band gap", "method": {"name": "HSE06, without phonons or spin–orbit coupling, but for the values that name the coupling", "program": "dft", "known_error": "In our tests on nine compounds of Pd, Pt or Ir without moments, none an oxide, fluoride or chloride, HSE06 missed the measured gap by 0.3 eV on average, either way."}, "notes": ["In our tests on eight semiconductors of Ru or Ir, HSE06's gaps were 0.3 eV wider than measured on average, and r²SCAN's were the nearer in six.", "HSE06's band edges were sought on its k-mesh, at points where the ground state's bands lie at or near their edges, and where its own levels pointed to a narrower gap. So a place that symmetry doesn't fix is usually taken from those bands, and is only rough.", "The change that spin–orbit coupling makes to the gap is from HSE06 made self-consistent with it.", "Coordinates of k are in the reciprocal axes of the conventional cell."], "structure": {"cell": {"a": 8.39}, "sites": [["Ir", "12e", 0.3385, 0, 0], ["Si", "12d", 0.25, 0, 0.5], ["Si", "16f", 0.1684, 0.1684, 0.1684]], "relaxed_in": "r²SCAN", "starting_structure": "a guess, made by putting other elements into another crystal's structure, and relaxing or resizing it with learned potentials"}, "values": {"band_gap_eV": 0.78, "gap_type": "indirect", "valence_top_at": "near k = (0.5, 0.5, 0.22)", "conduction_bottom_at": "P", "least_direct_gap_eV": 1.0, "least_direct_gap_at": "near k = (0.5, 0.5, 0.4)", "band_gap_with_spin_orbit_eV": 0.74, "least_direct_gap_with_spin_orbit_eV": 0.92}, "ground_state": {"method": "r²SCAN", "program": "dft", "energy_above_hull_meV_per_atom": 60, "band_gap_eV": 0.52, "band_gap_with_spin_orbit_eV": 0.48, "magnetic_order": "none"}, "notes_on_the_results": {"notes": ["At their nearest, the two edges' k-points lie 0.21 Å⁻¹ apart."]}, "run_times": {"this_property": ["HSE06 single point with band energies, 2 runs (20 atoms): 24 s (3×3×3 k-mesh, bands at 3 k-points) and 42 s (4×4×4 k-mesh, bands at 2 k-points) on 16 vCPUs (AMD EPYC).", "HSE06+SOC single point with band energies (20 atoms, 3×3×3 k-mesh, bands at 3 k-points): 2.0 min on 32 vCPUs (AMD EPYC).", "Together these used 83 vCPU-minutes."]}}